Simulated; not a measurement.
{"formula": "ScZr3F15", "space_group": "R-3c", "property": "spin–orbit splittings at the band edges", "method": {"name": "r²SCAN with spin–orbit coupling", "program": "dft", "known_error": "In our tests on 11 semiconductors with no atom heavier than tellurium, r²SCAN's split-off energies were typically 5% under the measured ones (in Carrier and Wei, arXiv:cond-mat/0403409), while its gaps are usually too narrow, and its spin splittings have had only one test against measurement (Sakano et al., arXiv:1205.3005)."}, "notes": ["The bands, and so the gap, were made self-consistent with spin–orbit coupling, with no atom moved.", "The crystal has an inversion, which with time reversal keeps every level twofold, so no band's spins are split.", "Coordinates of k are in the reciprocal axes of the conventional cell.", "The remaining notes are on the crystal's structure and ground state.", "The gap of a halide in r²SCAN is typically 25 to 35% too narrow, by our tests."], "values": {"r²SCAN_gap_without_the_coupling_eV": 6.3, "r²SCAN_gap_with_the_coupling_eV": 6.3, "valence_top_at": "near k = (0.33, 0, 0.08)", "conduction_bottom_at": "Γ", "valence_spin_splitting_meV": 0, "valence_spin_splitting_coefficient_α_eV_Å": 0, "conduction_spin_splitting_meV": 0, "conduction_spin_splitting_coefficient_α_eV_Å": 0}, "structure": {"cell": {"a": 12.08, "c": 11.095}, "sites": [["Sc", "6a", 0, 0, 0.25], ["Zr", "18e", 0.4308, 0, 0.25], ["F", "18e", 0.7088, 0, 0.25], ["F", "36f", 0.0547, 0.4783, 0.6235], ["F", "36f", 0.077, 0.1584, 0.1448]], "relaxed_in": "r²SCAN", "starting_structure": "a guess, made by putting other elements into another crystal's structure, and relaxing or resizing it with learned potentials"}, "ground_state": {"method": "r²SCAN", "program": "dft", "energy_above_hull_meV_per_atom": 0, "magnetic_order": "none"}, "notes_on_the_results": {"notes": ["Without the coupling, neither edge is a threefold level that lies clear of the other bands, so no split-off energy is given."]}, "run_times": {"this_property": ["r²SCAN+SOC single point with band energies (38 atoms, 3×3×3 k-mesh, with a search for the band edges over many further k-points): 21 s on 16 vCPUs (AMD EPYC)."]}}